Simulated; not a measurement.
{"series": "Capture at the levels of N_i–O_i in silicon", "what_changes": "the charge", "about": "These values are gathered from the members' own records, and the series may have further members that aren't given here. A pair of members is compared in the methods that have both. The methods disagree on it if two put it in opposite orders, each by more than any stated margin, and it's otherwise too close to tell if one is within that margin. Signs are counted likewise. A percentage is null where the mean size is within the margin. Agreement between methods doesn't show that they're right.", "quantities": [{"quantity": "the level above the valence band, in eV", "methods_and_checks": ["DFT, in supercells of 120 to 224 sites, with the screened hybrid HSE06, r²SCAN with 1/ε∞ of exact exchange (DD-r²SCAN), the middle-range hybrid HISS and plain r²SCAN. Each has its own band edges and its own curves, along the line between the two charges' minima. A small v is a vacancy. HSE06's levels passed their lab check, missing 55 measured ones, mostly in Si, Ge and GaN, by 0.13 eV on average (10% of the gap), while HISS's and r²SCAN's failed it. HSE06's differences within a host missed by 0.14 eV, nearly their own mean size, its only three in oxides were about 0.4 eV too shallow, and no gate oxide or silicon nitride was checked."], "members": [{"member": "(+1/0)", "note": "0 is never the stable charge. Its own record has further notes.", "HSE06": 1.1, "DD-r²SCAN": 0.99, "HISS": 1.32, "r²SCAN": 0.76}, {"member": "(0/-1)", "note": "0 is never the stable charge.", "HSE06": 1.02, "DD-r²SCAN": 1.03, "HISS": 1.36, "r²SCAN": 0.76}], "agreement": {"margin": 0.03, "all methods": {"on_each_member's_sign": {"agree": 2, "disagree": 0}, "on_each_pair's_order": {"agree": 0}}, "DD-r²SCAN against HSE06": {"on_each_member's_sign": {"agree": 2, "disagree": 0}, "on_each_pair's_order": {"agree": 0}, "mean_difference": -0.05, "mean_absolute_difference_as_percent_of_the_mean_size": 5.7, "mean_absolute_difference_in_changes_between_members_as_percent_of_their_mean_size": 150.0}, "HISS against HSE06": {"on_each_member's_sign": {"agree": 2, "disagree": 0}, "on_each_pair's_order": {"agree": 0}, "mean_difference": 0.28, "mean_absolute_difference_as_percent_of_the_mean_size": 26.4, "mean_absolute_difference_in_changes_between_members_as_percent_of_their_mean_size": 150.0}, "r²SCAN against HSE06": {"on_each_member's_sign": {"agree": 2, "disagree": 0}, "on_each_pair's_order": {"agree": 0, "disagree": 0}, "mean_difference": -0.3, "mean_absolute_difference_as_percent_of_the_mean_size": 28.3, "mean_absolute_difference_in_changes_between_members_as_percent_of_their_mean_size": 100.0}}}, {"quantity": "the mean of the two charges' relaxation energies, in eV", "methods_and_checks": ["DFT, in supercells of 120 to 224 sites, with the screened hybrid HSE06, r²SCAN with 1/ε∞ of exact exchange (DD-r²SCAN), the middle-range hybrid HISS and plain r²SCAN. Each has its own band edges and its own curves, along the line between the two charges' minima. A small v is a vacancy. These missed their lab check: 20 in HSE06, mostly in GaN, were too large by 0.17 eV on average (53% of their mean), as an offset and not a factor, though changes within a host were good to 28%."], "members": [{"member": "(+1/0)", "note": "0 is never the stable charge. Its own record has further notes. HSE06's, DD-r²SCAN's, HISS's and r²SCAN's rest on an extended curve."}, {"member": "(0/-1)", "note": "0 is never the stable charge.", "DD-r²SCAN": 0.2, "HISS": 0.25, "r²SCAN": 0.16}]}, {"quantity": "the classical barrier to capturing an electron, in eV, where the level is in the gap and the curves give one under 2.5", "methods_and_checks": ["DFT, in supercells of 120 to 224 sites, with the screened hybrid HSE06, r²SCAN with 1/ε∞ of exact exchange (DD-r²SCAN), the middle-range hybrid HISS and plain r²SCAN. Each has its own band edges and its own curves, along the line between the two charges' minima. A small v is a vacancy. These missed their lab check: half of 16 in HSE06 were 0.12 to 2.3 eV where the measured activation energy is under 0.09, so a high one doesn't show that the real capture is slow."], "members": [{"member": "(+1/0)", "note": "0 is never the stable charge. Its own record has further notes. HSE06's, DD-r²SCAN's, HISS's and r²SCAN's rest on an extended curve."}, {"member": "(0/-1)", "note": "0 is never the stable charge.", "HSE06": 0.01, "DD-r²SCAN": 0.01, "HISS": 0.03, "r²SCAN": 0.04}]}]}